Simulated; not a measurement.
{"formula": "MgNi15Ge4", "space_group": "P4/mmm", "property": "electric field gradients and quadrupole couplings", "method": {"name": "r²SCAN", "program": "our DFT code", "known_error": "In our tests on 74 crystals, none a known magnet or with a U, 83 quadrupole couplings lay typically 10% from the measured ones, but small ones can be far off, and in four salts with nearly degenerate d orbitals Fe's Mössbauer splittings were mostly 1.6 to 3 times too large."}, "notes": ["The gradients are for atoms at rest. Vzz is the tensor's principal value of largest size. A coupling is the size of eQVzz/h, for the isotope's tabulated quadrupole moment Q (Stone, IAEA, INDC(NDS)-0833, 2021). A site's number counts its element's sites in the structure's order.", "The gradients are those of the magnetic state, whose order, uneven filling of the orbitals or slight distortion can give a site a gradient or an asymmetry that the structure's symmetry forbids. Where it makes a site's atoms differ, the largest is given. An NQR line leaves out the hyperfine field of that order, which would split it.", "The remaining notes are on the crystal's structure and ground state.", "r²SCAN can give a metal moments that are too large, or that the real one lacks, and can choose the wrong order."], "caution": "Some of these results are doubtful; see the notes after them.", "structure": {"cell": {"a": 3.547, "c": 17.74}, "sites": [["Mg", "1a", 0, 0, 0], ["Ni", "1c", 0.5, 0.5, 0], ["Ni", "2e", 0, 0.5, 0.5], ["Ni", "2h", 0.5, 0.5, 0.2038], ["Ni", "2h", 0.5, 0.5, 0.401], ["Ni", "4i", 0, 0.5, 0.1045], ["Ni", "4i", 0, 0.5, 0.3016], ["Ge", "2g", 0, 0, 0.201], ["Ge", "2g", 0, 0, 0.4008]], "relaxed_in": "r²SCAN", "starting_structure": "a calculated one from the Alexandria database"}, "values": {"sites": {"Mg": {"Vzz_1e21_V_per_m2": 0.18, "asymmetry": 0.0, "Vzz_axis": "along c", "isotope": "25Mg", "quadrupole_coupling_size_MHz": 0.859, "highest_NQR_line_MHz": 0.258}, "Ni1": {"Vzz_1e21_V_per_m2": 0.32, "asymmetry": 0.0, "isotope": "61Ni", "quadrupole_coupling_size_MHz": 1.26, "highest_NQR_line_MHz": 0.629}, "Ni2": {"Vzz_1e21_V_per_m2": -4.95, "asymmetry": 0.04, "isotope": "61Ni", "quadrupole_coupling_size_MHz": 19.4, "highest_NQR_line_MHz": 9.7}, "Ni3": {"Vzz_1e21_V_per_m2": -4.01, "asymmetry": 0.0, "isotope": "61Ni", "quadrupole_coupling_size_MHz": 15.7, "highest_NQR_line_MHz": 7.85}, "Ni4": {"Vzz_1e21_V_per_m2": -4.92, "asymmetry": 0.0, "isotope": "61Ni", "quadrupole_coupling_size_MHz": 19.3, "highest_NQR_line_MHz": 9.64}, "Ni5": {"Vzz_1e21_V_per_m2": -1.68, "asymmetry": 0.07, "isotope": "61Ni", "quadrupole_coupling_size_MHz": 6.58, "highest_NQR_line_MHz": 3.29}, "Ni6": {"Vzz_1e21_V_per_m2": -4.6, "asymmetry": 0.06, "isotope": "61Ni", "quadrupole_coupling_size_MHz": 18.0, "highest_NQR_line_MHz": 9.01}, "Ge1": {"Vzz_1e21_V_per_m2": -0.18, "asymmetry": 0.0, "isotope": "73Ge", "quadrupole_coupling_size_MHz": 0.832, "highest_NQR_line_MHz": 0.139}, "Ge2": {"Vzz_1e21_V_per_m2": 0.09, "asymmetry": 0.0, "isotope": "73Ge", "quadrupole_coupling_size_MHz": 0.416, "highest_NQR_line_MHz": 0.069}}}, "ground_state": {"method": "r²SCAN", "program": "our DFT code", "energy_above_hull_meV_per_atom": 23, "magnetic_order": "ferromagnetic", "kind_of_order_is_decided_in_this_method": false}, "notes_on_the_results": {"notes": ["The gradient at Ni1, Ni2, Ni3, Ni4, Ni5 and Ni6 is less sure than the known error says. In our repeats of gradients over 0.3 × 10²¹ V/m² that passed our other checks, our DFT code's and VASP's sizes differed by over a quarter at 17 of 48 sites of Ni and 12 of 44 of Ir, against 4% of all others.", "At Ni1, Ni2, Ni3, Ni4, Ni5, Ni6, Ge1 and Ge2, a coarser mesh of k-points may change the gradient by up to a quarter, or by 0.04 × 10²¹ V/m² where it is small.", "The remaining notes are on the crystal's structure and ground state.", "The magnetic order is undecided, since the lowest states are too close to rank with confidence."]}, "run_times": {"this_property": ["Our DFT code, r²SCAN single point with electric field gradients, 2 runs (20 atoms, spin-polarised): 3.2 min (392 k-points) and 3.9 min (900 k-points) on 16 vCPUs (Intel Xeon)."]}}